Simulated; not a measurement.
{"formula": "MnCoRhZn", "space_group": "F-43m", "property": "magnetic ground state among collinear orders", "method": {"name": "r²SCAN", "program": "dft", "known_error": "On metals of V to Ni other than oxides and halides in our tests, it told rightly whether a magnet has a net moment or is an antiferromagnet in 82 of 96, made strong magnets' net moments 14% too large on average, and gave moments to 13 of 22 that have no magnetic order. Its competing phases and elements may have used any of our builds. Put on one zero, their energies agreed within 0.13 meV per atom in nine of ten, but about one magnetic run in fifty ended in another state."}, "notes": ["The moments are spins alone, and a site's is that within a sphere whose radius is about 0.4 of its atom's shortest bond.", "r²SCAN puts the magnetic metals Cr, Fe and Co too low in energy beside many of their compounds, so one that has been made can seem unstable, most of all where that element is among its competing phases.", "Plain r²SCAN's moments in the antiferromagnetic metals that we tested were about right where the measured ones are large, but 1 to 2 μB too high where those are about 2 μB or less. Plain r²SCAN also gives moments, small or large, to many metals that have no magnetic order."], "caution": "Some of these results are doubtful; see the notes after them.", "values": {"magnetic_order": "antiferromagnetic", "kind_of_order_is_decided_in_this_method": true, "net_moment_μB_per_formula_unit": 0.0, "site_moments_μB": {"Mn": [3.59, -3.59], "Co": [1.54, -1.54], "Rh": [0.12, -0.12]}, "list_of_orders": [{"order": "the ground state's order (spins opposed in 1/4 of the Co–Mn pairs at 2.56 Å, half of the Mn–Mn pairs at 4.19 Å and half of the Co–Co pairs at 4.19 Å)", "energy_meV_per_magnetic_atom": -104}, {"order": "spins opposed in 1/4 of the Co–Mn pairs at 2.56 Å, half of the Mn–Mn pairs at 4.19 Å and none of the Co–Co pairs at 4.19 Å", "energy_meV_per_magnetic_atom": -32}, {"order": "spins opposed in half of the Co–Mn pairs at 2.56 Å, 2/3 of the Mn–Mn pairs at 4.19 Å and none of the Co–Co pairs at 4.19 Å", "energy_meV_per_magnetic_atom": -5.8}, {"order": "parallel spins", "energy_meV_per_magnetic_atom": 0}, {"order": "Co opposed to Mn (spins opposed in all of the Co–Mn pairs at 2.56 Å, none of the Mn–Mn pairs at 4.19 Å and none of the Co–Co pairs at 4.19 Å)", "energy_meV_per_magnetic_atom": 79}]}, "structure": {"cell": {"a": 5.914}, "sites": [["Mn", "4a", 0, 0, 0], ["Co", "4c", 0.25, 0.25, 0.25], ["Rh", "4d", 0.75, 0.75, 0.75], ["Zn", "4b", 0.5, 0.5, 0.5]], "relaxed_in": "r²SCAN", "starting_structure": "a calculated one from the Open Quantum Materials Database"}, "ground_state": {"method": "r²SCAN", "program": "dft", "energy_above_hull_meV_per_atom": 91}, "notes_on_the_results": {"notes": ["By their coarse meshes of k-points, the list's energies can be several meV off.", "Spins are opposed in 1/4 of the Co–Mn pairs at 2.56 Å.", "This is the lowest state found from eight collinear starts. The list's distances and energies, per Mn or Co atom, are from rougher runs with fewer k-points, on the structure relaxed from parallel spins. With the two compared states relaxed and with the full k-points, this state lies 114 meV per Mn or Co atom below parallel spins. The list leaves out further states, from −4.4 up.", "In its magnetic order, a distortion strains the crystal by up to 1.3% and shifts atoms by up to 0.03 Å, which is averaged out in the structure that is given."]}}